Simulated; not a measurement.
{"formula": "C10H13N5O4", "space_group": "P2_1", "property": "orbital make-up of the electronic states", "method": {"name": "r²SCAN+rVV10, with Löwdin's projections of the states", "program": "our DFT code", "known_error": "In our tests on 61 crystals, our DFT code and VASP agreed within 0.05 eV on a centre and 1 point on a share nine times in ten, but another choice of orbitals often changes a share by 10 to 60% of itself, and typically moves a centre by 0.1 eV, or by 0.3 for an early metal's d and 0.7 for a metal's p."}, "notes": ["Our DFT code projects the states on free atoms' orbitals, made orthogonal by Löwdin's method, and our own script averages over energy, so counts and shares are approximate.", "A shell's centre is the mean energy of the middle 80% of its filled states, over all its element's atoms, and its marks are the means around their 10% and 90% points. Its count includes its share of the bonds, so a formally empty shell has one too.", "Energies are from the valence-band top, and states are counted down to −12 eV. A shell may have gaps between its marks, so its centre is a mean and needn't be a level. Weight in a distant band can pull a mark far out, and the centre too.", "The shares of the highest filled and the lowest empty state are means over any states that are degenerate with them. Those within 0.3 eV can differ, since a flatter band nearby can outweigh that state.", "The rest of the states lies in shells that aren't named, such as most elements' outer s, or in no orbital, as between the atoms.", "The remaining notes are on the crystal's structure and ground state.", "In a crystal of molecules, the gap in r²SCAN+rVV10 was typically 35 to 45% narrower than by G₀W₀ in our tests."], "caution": "Some of these results are doubtful; see the notes after them.", "structure": {"cell": {"a": 4.713, "b": 10.152, "c": 11.579, "beta": 101.13}, "sites": [["C", "2a", 0.0097, 0, 0.4153], ["C", "2a", 0.0142, 0.9857, 0.1116], ["C", "2a", 0.0555, 0.1469, 0.3982], ["C", "2a", 0.117, 0.8059, 0.2161], ["C", "2a", 0.1937, 0.4647, 0.7003], ["C", "2a", 0.2303, 0.8065, 0.7507], ["C", "2a", 0.2398, 0.6914, 0.6693], ["C", "2a", 0.2502, 0.8061, 0.1184], ["C", "2a", 0.2899, 0.6105, 0.2748], ["C", "2a", 0.415, 0.6936, 0.1034], ["H", "2a", 0.0413, 0.1972, 0.5633], ["H", "2a", 0.082, 0.5806, 0.9127], ["H", "2a", 0.0831, 0.7843, 0.8112], ["H", "2a", 0.1625, 0.3879, 0.4845], ["H", "2a", 0.2119, 0.9437, 0.4284], ["H", "2a", 0.1427, 0.8924, 0.6982], ["H", "2a", 0.2144, 0.1588, 0.3416], ["H", "2a", 0.3378, 0.3838, 0.6873], ["H", "2a", 0.3121, 0.5294, 0.3364], ["H", "2a", 0.3803, 0.714, 0.6066], ["H", "2a", 0.3566, 0.0852, 0.9923], ["H", "2a", 0.4535, 0.2424, 0.0515], ["H", "2a", 0.4728, 0.4301, 0.1732], ["O", "2a", 0.1574, 0.2173, 0.5028], ["O", "2a", 0.1369, 0.4836, 0.4908], ["O", "2a", 0.3559, 0.5779, 0.7387], ["O", "2a", 0.4863, 0.3332, 0.1865], ["N", "2a", 0.0326, 0.4219, 0.7897], ["N", "2a", 0.1317, 0.712, 0.2986], ["N", "2a", 0.1826, 0.9199, 0.0539], ["N", "2a", 0.424, 0.5964, 0.1843], ["N", "2a", 0.4417, 0.1761, 0.9838]], "relaxed_in": "r²SCAN+rVV10", "starting_structure": "a measured one from the Crystallography Open Database"}, "values": {"filled_shells": {"C 2p": {"electrons_per_atom": 2.4, "centre_eV": -5.94, "lower_mark_eV": -9.8, "upper_mark_eV": -1.7}, "H 1s": {"electrons_per_atom": 0.6, "centre_eV": -6.27, "lower_mark_eV": -10.1, "upper_mark_eV": -2.1}, "O 2p": {"electrons_per_atom": 4.7, "centre_eV": -4.2, "lower_mark_eV": -8.8, "upper_mark_eV": -1.2}, "N 2p": {"electrons_per_atom": 3.6, "centre_eV": -4.58, "lower_mark_eV": -9.7, "upper_mark_eV": -1.0}}, "shares_within_0.3_eV_of_the_valence_band_top_percent": {"N 2p": 55, "C 2p": 41, "O 2p": 1, "the rest": 2}, "shares_within_0.3_eV_of_the_conduction_band_bottom_percent": {"C 2p": 62, "N 2p": 31, "H 1s": 1, "the rest": 6}, "shares_of_the_highest_filled_state_percent": {"N 2p": 55, "C 2p": 42, "O 2p": 2, "the rest": 2}, "shares_of_the_lowest_empty_state_percent": {"C 2p": 57, "N 2p": 35, "H 1s": 1, "the rest": 7}}, "ground_state": {"method": "r²SCAN+rVV10", "program": "our DFT code", "energy_above_hull_meV_per_atom": 220, "magnetic_order": "none"}, "notes_on_the_results": {"notes": ["What a shell has below the lowest energy that is counted, as in the 2s bands of N, O and F, is left out, so its count can be short. That limit may run through a band here, so the marks and centres of H 1s may depend on it.", "The remaining notes are on the crystal's structure and ground state.", "Its volume ends 6% smaller than in the measured structure from which it began. The calculation leaves out thermal and zero-point expansion."]}, "run_times": {"this_property": ["Our DFT code, r²SCAN+rVV10 single point with density of states (64 atoms, 54 k-points, 360-point k-mesh for the density of states): 6.5 min on 16 vCPUs (Intel Xeon)."]}}